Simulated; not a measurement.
{"fragment": "Hf(cyclo[CCHCHCHCH])(N(CH3)2)3", "formula": "HfC11H22N3", "face": "HfN(100)", "about": "Part of a network of reactions for the thermal atomic layer deposition of HfN on itself. The slab was cut from the crystal at rev-vdW-DF2's lattice (a = 4.529 Å), and is 6.9 Å thick, with its lowest 50% of atoms held and Hf and N outermost. In rev-vdW-DF2 it had the lowest surface energy of 6 endings with the film's own formula, of 6 low-index faces that aren't polar, each in its smallest cell. In rev-vdW-DF2's tests of this slab with Cl, CO and an adatom, a finer k-mesh than the energies' moved an energy of adsorption by up to 0.02 eV (1.1%), a wider cell (where the site was the same) by 0.01 eV (0.6%), and more held layers by 0.07 eV (3.0%), where the percentages are of those energies' mean size. Its low work function can bring the program's warning of density in the vacuum, but 7.5 Å more vacuum moved the energies of NH₃, NH₂ and Br by at most 0.001 eV (0.1% of their binding). Vibrations are taken on a rigid slab, so by the reduced mass the stretch of a bond to one of its N, other than H's, can be a quarter or more too low.", "method": "Plane-wave PAW DFT. rev-vdW-DF2 made the structures and vibrations, from starts that learned potentials proposed, and r²SCAN+rVV10, optB88-vdW and RPBE are single points on those structures. optB88-vdW is close kin to rev-vdW-DF2, so their agreement shows little, and RPBE has no dispersion, so it binds large fragments too weakly. A star marks what is adsorbed. Each fragment is alone in its cell on a clean face, where a film that grows is crowded and rough. Energies are electronic, with no zero-point energy unless they say so. The slab is Hf60N60, with its lowest 60 atoms held, in a cell of 1.54 nm² by 27.5 Å, with a dipole correction. Its k-mesh is 2×2 shifted for structures and 3×3 shifted for energies, which are extrapolated from a Gaussian smearing of 0.2 eV. Each energy had a search for lower electronic states. rev-vdW-DF2's also tested for a magnet, and the other methods have spin only where it found one. Free molecules and solids were relaxed in rev-vdW-DF2 too, in cells and meshes of their own, and each method has one cutoff for them and the slab. Atoms count as bonded within 1.22 times the sum of their covalent radii plus 0.1 Å, and hollows of different stacking aren't told apart. Wavenumbers are with the slab held still, so by the reduced mass the stretch of a bond to one of its atoms is too low, by up to about half where that atom is much the lighter.", "search": "The learned potential PET-MAD relaxed 112 starts, which were made by docking it at random sites. It then tried 96 changes to the lowest. Another learned potential relaxed 144 more starts. DFT relaxed 4 of the proposed structures.", "known_errors": ["Against 9 binding energies of H, O and small molecules on Ru, Rh and Ir, derived from measurements, the mean absolute error was 0.33 eV (29% of the mean size) in rev-vdW-DF2, 0.49 (43%) in r²SCAN+rVV10, 0.33 (29%) in optB88-vdW and 0.29 (25%) in RPBE. In rev-vdW-DF2, all of them were too strong. RPBE's error is mostly that of NH₃ and two alkanes, which it binds too weakly or not at all. In rev-vdW-DF2, 7 differences between them of over 0.2 eV (0.61 on average) were 25% off, and 100% had the right sign. So rev-vdW-DF2 missed our pass mark (0.2 eV and 25%, with differences under 50% off and 85% right in sign). Trends between faces are barely tested. No measured case had a halogen, a precursor or a large ligand, or was on Mo or a compound.", "In all 26 whole reactions that were checked against tabulated enthalpies (of metal halides, carbonyls and RuO₄), all four methods put the way from the gaseous precursor to the film too far uphill, by a mean 1.6 to 1.9 eV a molecule (47% to 57% of the mean size). Their spread doesn't show this error, and how it's shared among the steps is unknown.", "A random 75 early fragments were searched again, about three times as hard and from another seed. In rev-vdW-DF2 that found a state over 0.1 eV lower (3% of a mean formation energy) in 6 of them, by at most 0.8 eV. The larger ones among them had had about 50 to 65 starts on PET-MAD, where later ones have 112."], "first_starts_that_became_something_else_on_PET-MAD": {"Hf(cyclo[CCHCHCHCH])(N(CH3)2)2* + N(CH3)2*": 1, "Hf(cyclo[C(N(CH3)2)CHCHCHCH])(N(CH3)2)2*": 1}, "formation_energy_eV": {"reaction": "Hf(solid) + 11 CH4(g) + 3 NH3(g) → Hf(cyclo[CCHCHCHCH])(N(CH3)2)3* + 15.5 H2(g)", "rev-vdW-DF2": 5.85, "r²SCAN+rVV10": 6.47, "optB88-vdW": 5.16, "RPBE": 10.92, "range": "5.76 eV, 81% of their mean size (1.31 eV without RPBE)", "signs": "agree"}, "in_rev-vdW-DF2": {"bonded": "Hf to 3 Hf and 1 N; N to 1 Hf (×2); C to 1 Hf (×3)", "bonds_to_the_slab_Å": {"Hf1–N(s)": [2.46], "Hf1–Hf(s)": [3.08, 3.39, 3.4], "N15–Hf(s)": [2.32], "N24–Hf(s)": [2.32], "C29–Hf(s)": [2.41], "C30–Hf(s)": [2.84], "C36–Hf(s)": [2.85]}, "own_bonds_Å": {"Hf1–N6": 2.07, "C2–N6": 1.45, "N6–C7": 1.45, "Hf1–N15": 2.25, "C11–N15": 1.47, "N15–C16": 1.48, "Hf1–N24": 2.25, "C20–N24": 1.48, "N24–C25": 1.47, "Hf1–C29": 2.24, "C29–C30": 1.46, "C30–C32": 1.41, "C32–C34": 1.42, "C29–C36": 1.46, "C34–C36": 1.41}, "bader_charge_e": -1.13, "bader_charges_e": {"Hf1": 2.08, "C2": 0.34, "N6": -1.15, "C7": 0.34, "C11": 0.31, "N15": -1.21, "C16": 0.29, "C20": 0.29, "N24": -1.21, "C25": 0.31, "C29": -0.65, "C30": -0.18, "C32": -0.12, "C34": -0.12, "C36": -0.17}, "work_function_eV": {"clean": 2.87, "with_it": 2.89}, "d_band_centre_of_the_bonded_atoms_when_clean_eV": 1.44, "largest_move_of_a_slab_atom_Å": 0.22, "wavenumbers_cm-1": "52 56 64 78 82 94 98 110 119 129 132 147 166 180 188 200 204 208 210 228 237 254 254 268 270 283 290 298 313 338 359 425 437 471 472 508 587 634 670 701 765 811 830 831 889 892 937 991 1015 1016 1025 1039 1044 1061 1064 1064 1085 1086 1094 1102 1115 1116 1118 1125 1190 1191 1227 1248 1322 1369 1370 1387 1388 1389 1392 1395 1402 1405 1412 1413 1426 1428 1431 1436 1437 1441 1443 1444 1463 2801 2804 2830 2837 2851 2862 2871 2872 2902 2905 2916 2916 2948 2952 2957 3001 3001 3030 3073 3077 3090 3104", "poses_and_their_eV_above_it_on_the_structures_mesh": [["Hf to 3 Hf and 1 N; N to 1 Hf (×2); C to 1 Hf (×3)", 0.0], ["Hf to 4 Hf and 1 N; N to 1 Hf (×2); C to 2 Hf; C to 1 Hf (×4)", 0.09], ["Hf to 3 Hf; N to 1 Hf (×2); C to 1 Hf; H to 1 Hf", 0.96]], "structure_Å": "Hf1 0.00 0.00 2.47; C2 0.63 1.04 5.44; H3 -0.13 1.50 6.10; H4 1.12 1.84 4.87; H5 1.39 0.57 6.10; N6 0.04 0.06 4.54; C7 -0.61 -0.98 5.32; H8 -1.41 -0.58 5.98; H9 -1.07 -1.75 4.67; H10 0.11 -1.51 5.98; C11 0.88 -2.98 2.92; H12 0.87 -2.92 4.03; H13 1.50 -3.86 2.65; H14 -0.14 -3.19 2.56; N15 1.41 -1.74 2.33; C16 2.69 -1.46 3.01; H17 2.54 -1.25 4.09; H18 3.19 -0.60 2.55; H19 3.37 -2.33 2.91; C20 -2.53 1.71 3.00; H21 -3.62 1.92 2.90; H22 -1.99 2.54 2.54; H23 -2.28 1.68 4.08; N24 -2.20 0.44 2.33; C25 -3.07 -0.59 2.92; H26 -4.13 -0.44 2.65; H27 -2.79 -1.60 2.57; H28 -3.01 -0.57 4.03; C29 1.15 1.91 2.28; C30 2.59 2.09 2.42; H31 3.32 1.27 2.52; C32 2.91 3.44 2.69; H33 3.90 3.82 2.93; C34 1.70 4.17 2.69; H35 1.59 5.23 2.94; C36 0.65 3.27 2.43; H37 -0.41 3.54 2.54; Hf(s) -2.25 0.64 0.02; Hf(s) 0.89 1.48 -0.07; Hf(s) 1.63 -1.69 0.02; N(s) -0.29 -0.49 0.08; Hf(s) 3.95 2.22 -0.08; Hf(s) 0.11 4.52 -0.08"}, "notes_on_the_results": {"doubts": ["It has a ring that lies on the slab, and holds its Hf by only one carbon, so it's well on the way to splitting."]}, "run_times": ["a search for a fragment's poses with the learned potential PET-MAD (157 atoms): 2,366 s on 16 vCPUs (Intel Xeon).", "relaxations with a learned potential, and not DFT (157 atoms): 35 s on one shared H100.", "rev-vdW-DF2 relaxation of a slab, 5 runs (120 to 157 atoms): 125 to 1,667 s each on 16 vCPUs (AMD EPYC, Intel Xeon).", "a run of the DFT code that needed more memory, 3 runs (120 to 157 atoms): 345 to 488 s each on 16 vCPUs (AMD EPYC, Intel Xeon).", "rev-vdW-DF2 single point on a slab, with a search for lower electronic states, 3 runs (120 to 157 atoms): 700 to 1,102 s each on 32 vCPUs (AMD EPYC, Intel Xeon).", "r²SCAN+rVV10 single point on a slab, with a search for lower electronic states, 2 runs (120 to 157 atoms): 789 to 994 s each on 16 vCPUs (Intel Xeon).", "optB88-vdW single point on a slab, with a search for lower electronic states, 2 runs (120 to 157 atoms): 305 to 323 s each on 16 vCPUs (Intel Xeon).", "RPBE single point on a slab, with a search for lower electronic states, 2 runs (120 to 157 atoms): 219 to 226 s each on 16 vCPUs (AMD EPYC, Intel Xeon).", "rev-vdW-DF2 single point on a slab, with a search for lower electronic states (120 atoms): 122 s on 16 vCPUs (AMD EPYC).", "rev-vdW-DF2 force constants of an adsorbate by finite differences in the DFT code, 7 runs (157 atoms): 1,411 to 6,563 s each on 16 vCPUs (AMD EPYC, Intel Xeon)."]}